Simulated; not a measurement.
{"formula": "EuAl2Ge", "space_group": "Pnma", "property": "electric field gradients and quadrupole couplings", "method": {"name": "r²SCAN", "program": "dft", "known_error": "In our tests on 74 crystals, none a known magnet or with a U, 83 quadrupole couplings lay typically 10% from the measured ones, but small ones can be far off, and in four salts with nearly degenerate d orbitals Fe's Mössbauer splittings were mostly 1.6 to 3 times too large."}, "notes": ["The gradients are for atoms at rest. Vzz is the tensor's principal value of largest size. A coupling is the size of eQVzz/h, for the isotope's tabulated quadrupole moment Q (Stone, IAEA, INDC(NDS)-0833, 2021). A site's number counts its element's sites in the structure's order.", "Spin–orbit coupling is left out, which can move the gradients at and beside Eu. In our tests it moved some heavy elements' by next to nothing, and Bi's in Bi₂Se₃ by over half.", "We haven't compared a gradient at Eu with measurement, so the known error doesn't cover it.", "The remaining notes are on the crystal's structure and ground state.", "r²SCAN puts Eu's filled 4f levels too high, which narrows the gap of a compound of divalent Eu or closes it, and its volume can be 5% too small.", "r²SCAN can choose the wrong magnetic order in a metal."], "caution": "Some of these results are doubtful; see the notes after them.", "structure": {"cell": {"a": 7.215, "b": 4.284, "c": 11.174}, "sites": [["Eu", "4c", 0.1458, 0.25, 0.1401], ["Al", "4c", 0.0273, 0.25, 0.6569], ["Al", "4c", 0.1496, 0.25, 0.4373], ["Ge", "4c", 0.1728, 0.25, 0.8593]], "relaxed_in": "r²SCAN", "starting_structure": "a calculated one from the Materials Project"}, "values": {"sites": {"Eu": {"Vzz_1e21_V_per_m2": -1.86, "asymmetry": 0.19, "isotope": "151Eu", "quadrupole_coupling_size_MHz": 40.7, "highest_NQR_line_MHz": 12.1}, "Al1": {"Vzz_1e21_V_per_m2": -0.84, "asymmetry": 0.29, "Vzz_axis": "towards a neighbouring Al", "isotope": "27Al", "quadrupole_coupling_size_MHz": 2.96, "highest_NQR_line_MHz": 0.875}, "Al2": {"Vzz_1e21_V_per_m2": -1.71, "asymmetry": 0.16, "Vzz_axis": "at 40° to its shortest bond (to Al)", "isotope": "27Al", "quadrupole_coupling_size_MHz": 6.06, "highest_NQR_line_MHz": 1.81}, "Ge": {"Vzz_1e21_V_per_m2": -2.61, "asymmetry": 0.48, "isotope": "73Ge", "quadrupole_coupling_size_MHz": 12.4, "highest_NQR_line_MHz": 2.03}}}, "ground_state": {"method": "r²SCAN", "program": "dft", "energy_above_hull_meV_per_atom": 0, "magnetic_order": "antiferromagnetic", "kind_of_order_is_decided_in_this_method": false}, "notes_on_the_results": {"notes": ["By Löwdin's projections, Al1's p orbital along the axis of Vzz holds 0.74 electrons, and the two across it 0.69 each on average; Al2's p orbital along the axis of Vzz holds 0.78 electrons, and the two across it 0.64 each on average. These counts move charge from anions to cations, so they compare only between sites with like neighbours, and to about 0.03 electron. In our tests an imbalance of under 0.2 electron followed the gradient poorly.", "At Eu and Ge, a coarser mesh of k-points may change the gradient by up to a quarter, or by 0.04 × 10²¹ V/m² where it is small.", "The gradients are those of the magnetic state, whose order, uneven filling of the orbitals or slight distortion can give a site a gradient or an asymmetry that the structure's symmetry forbids. Where it makes a site's atoms differ, the largest is given. Vzz runs from −1.86 to −1.78 at Eu and from −2.61 to −2.54 at Ge. An NQR line leaves out the hyperfine field of that order, which would split it.", "The remaining notes are on the crystal's structure and ground state.", "The magnetic order is undecided, since the lowest states are too close to rank with confidence."]}, "run_times": {"this_property": ["r²SCAN single point with electric field gradients, 2 runs (32 atoms, spin-polarised): 68 s (90 k-points) and 1.7 min (144 k-points) on 16 vCPUs (AMD EPYC).", "r²SCAN single point (32 atoms, 144 k-points, spin-polarised): 3.5 min on 16 vCPUs (AMD EPYC).", "Together these used 1.7 vCPU-hours."]}}